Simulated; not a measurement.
{"formula": "Ca2YNpN4", "space_group": "P2/m", "property": "refractive index and optical absorption", "method": {"name": "r²SCAN by independent particles, moved to HSE06's gap, without excitons, local fields, phonons or spin–orbit coupling", "program": "dft", "known_error": "We have no test on magnets, and in our tests on 54 other crystals with direct gaps over 1.2 eV, it missed the refractive index measured below the gap by 3% on average."}, "notes": ["Spin–orbit coupling, which is left out, splits a partly filled f shell, and may change the gap and this spectrum markedly.", "The onsets share the error of HSE06's gap. We have no test on such magnets, and in our tests on four magnetic dioxides of actinides HSE06 missed the measured gap by 0.3 eV on average.", "The remaining notes are on the crystal's structure and ground state.", "A partly filled 5f shell has several states in r²SCAN, and a calculation can end in one that is up to 0.1 eV per atom above the lowest, with another gap and another ranking of the magnetic orders.", "The ground state's moments on neptunium are the spins alone, without the orbital moments that spin–orbit coupling brings. The real moments on neptunium, and their order, may be quite different, or they may vanish.", "r²SCAN puts the filled 5f levels of neptunium too high and the empty ones too low, so the real gap may be much wider than r²SCAN's.", "r²SCAN can choose the wrong magnetic order, or give one to a crystal that really has none."], "caution": "Some of these results are doubtful; see the notes after them.", "values": {"refractive_index_at_long_wavelengths": 2.61, "electronic_permittivity": 6.8, "refractive_index_at_589_nm": 2.85, "refractive_index_at_589_nm_by_polarisation": {"at 30° from c": 2.62, "at 12° from a": 2.9, "along b": 3.03}, "birefringence_at_long_wavelengths": 0.334, "birefringence_at_589_nm": 0.411, "abbe_number": null, "onset_of_direct_absorption_at_1_per_μm_eV": 1.74, "onset_above_band_gap_eV": 0.03, "onset_of_direct_absorption_at_10_per_μm_eV": 2.4, "direct_absorption_at_589_nm_per_μm": 4.4, "efficiency_of_an_ideal_solar_cell_0.5_μm_thick_by_direct_absorption_percent": 27.2}, "structure": {"cell": {"a": 5.943, "b": 3.513, "c": 5.984, "beta": 108.34}, "sites": [["Ca", "1a", 0, 0, 0], ["Ca", "1e", 0.5, 0.5, 0], ["Y", "1f", 0, 0.5, 0.5], ["Np", "1g", 0.5, 0, 0.5], ["N", "2m", 0.2661, 0, 0.7116], ["N", "2n", 0.2633, 0.5, 0.2736]], "relaxed_in": "r²SCAN", "starting_structure": "a calculated one from the Alexandria database"}, "ground_state": {"method": "r²SCAN", "program": "dft", "energy_above_hull_meV_per_atom": 8, "magnetic_order": "ferromagnetic", "kind_of_order_is_decided_in_this_method": false}, "notes_on_the_results": {"notes": ["Every transition is moved up by 1.36 eV, which makes the least direct gap 1.74 eV, as in HSE06. The band gap in HSE06 is 1.72 eV, and without phonons nothing is absorbed between the two.", "The transition across r²SCAN's least direct gap, at Γ, is weak: its Kane energy 2|p|²/m is 0.36 eV, as a mean over polarisations. The first transition at that point whose mean Kane energy is 1 eV or more lies 1.68 eV higher.", "Some polarisation reaches 1 per μm at 1.74 eV, and at 2.29 eV all of them do, a spread of 0.55 eV. The first polarisation lies along b and the last along c, 90° apart.", "Up to 9 eV, the mean ε₂, smoothed by 0.1 eV, has peaks of 4.0 at 2.5 eV and 6.9 at 6.0 eV.", "Light of 589 nm lies above the direct gap, so the index there is the real part of a complex one, which we haven't tested and which can change fast with the wavelength. The mean index doesn't rise from 656 nm to 486, where it is 2.89 and 2.79, so it has no Abbe number.", "Sunlight (AM1.5G) offers 22.0 mA/cm² above the band gap of 1.72 eV, of which a film 500 nm thick on a mirror, with no reflection at its front, absorbs 20.8. With only the radiative loss of a perfect absorber with that gap, a film's efficiency would be 27.2%. That is as uncertain as the absorption near the edge.", "The shift exceeds the gap that it corrects, so the strength of the absorption near the edge is uncertain. Where that absorption is strong, the index is uncertain too, even at long wavelengths. In a magnet one shift for all transitions is crude, and those within an ion's own shell, which colour many such crystals, are missing. With Np, spin–orbit coupling could lower the edge by anything from almost nothing to about 1.2 eV, and no value from this spectrum is corrected for that. If p, d or f levels of Np form a band edge, spin–orbit coupling mixes them, which can brighten a weak or forbidden transition, though not one that parity forbids, and can shrink the spread between polarisations. r²SCAN misplaces the f levels of Np, so the transitions from or to them are unreliable.", "The remaining notes are on the crystal's structure and ground state.", "The magnetic order is undecided, since the lowest states are too close to rank with confidence.", "The gap depends on the order: in r²SCAN and on the same k-points, another state, with opposed spins and no net moment, has a gap that is 0.13 eV wider."]}, "run_times": {"this_property": ["HSE06 single point with band energies, 2 runs (8 atoms, 54 k-points, bands at 6 k-points, spin-polarised): 1.9 min each on 16 vCPUs (Intel Xeon).", "PBEsol+U single point, 2 runs (8 atoms, 24 k-points, spin-polarised): 4 to 51 s each on 4 vCPUs.", "PBEsol+U search for the lowest filling of the orbitals (8 atoms, 24 k-points, spin-polarised, light settings): 12 s on 4 vCPUs (AMD EPYC).", "r²SCAN single point with independent-particle optics, 2 runs (8 atoms, 320 k-points, spin-polarised): 36 s (1 k-point for the optics, 37 empty bands) and 2.1 min (53 empty bands, k·p interpolation between the k-points) on 16 vCPUs (Intel Xeon).", "Together these used 1.8 vCPU-hours."]}}